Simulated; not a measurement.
{"series": "on bare TiN(100): first MMe₃ dissociates at its bond to Me; and in this step the fragment gives Me to the face", "what_changes": "the central atom M", "about": "These values are gathered from the members' own records, and the series may have further members that aren't given here. A pair of members is compared in the methods that have both. The methods disagree on it if two put it in opposite orders, each by more than any stated margin, and it's otherwise too close to tell if one is within that margin. Signs are counted likewise. A percentage is null where the mean size is within the margin. Agreement between methods doesn't show that they're right.", "quantities": [{"quantity": "the barrier from the lowest earlier minimum on the surface to the saddle, in eV", "methods_and_checks": ["Plane-wave PAW DFT on slabs in the DFT code, with no zero-point terms. A learned potential proposed the structures, r²SCAN+rVV10 converged them, and any other method is a single point on those. This sort of step hasn't been checked against measurements. Where 17 of our saddles' energies from the gas were set against experiments, mostly for small molecules on silicon and metals, r²SCAN+rVV10 was off by 0.38 eV on average (70% of their mean size), and too low in 16. On the same structures the error was 0.30 eV (55%) in rev-vdW-DF2, 0.28 eV (51%) in RPBE. RPBE has no dispersion term, so can put a state that dispersion binds, as it does a large adsorbed molecule, far too high. The methods' agreement is therefore also counted without it."], "members": [{"member": "Al", "note": "Its own record lists a doubt. Its saddle is very loose, or another motion's. The program warned of one of its states in rev-vdW-DF2 and RPBE.", "r²SCAN+rVV10": 1.33, "rev-vdW-DF2": 1.26, "RPBE": 1.34}, {"member": "In", "note": "Its own record lists a doubt. The program warned of one of its states in rev-vdW-DF2 and RPBE.", "r²SCAN+rVV10": 0.13, "rev-vdW-DF2": 0.09, "RPBE": 0.03}], "agreement": {"margin": 0.03, "all methods but RPBE": {"on_each_member's_sign": {"agree": 2, "disagree": 0}, "on_each_pair's_order": {"agree": 1, "disagree": 0}}, "all methods": {"on_each_member's_sign": {"agree": 1, "disagree": 0, "too_close_to_tell": 1}, "on_each_pair's_order": {"agree": 1, "disagree": 0}}, "rev-vdW-DF2 against r²SCAN+rVV10": {"on_each_member's_sign": {"agree": 2, "disagree": 0}, "on_each_pair's_order": {"agree": 1, "disagree": 0}, "mean_difference": -0.055, "mean_absolute_difference_as_percent_of_the_mean_size": 7.5, "mean_absolute_difference_in_changes_between_members_as_percent_of_their_mean_size": 2.5}, "RPBE against r²SCAN+rVV10": {"on_each_member's_sign": {"agree": 1, "disagree": 0, "too_close_to_tell": 1}, "on_each_pair's_order": {"agree": 1, "disagree": 0}, "mean_difference": -0.045, "mean_absolute_difference_as_percent_of_the_mean_size": 7.5, "mean_absolute_difference_in_changes_between_members_as_percent_of_their_mean_size": 9.2}}}, {"quantity": "the largest rise on the whole way from the reactants to the products, any desorption included, in eV", "methods_and_checks": ["Plane-wave PAW DFT on slabs in the DFT code, with no zero-point terms. A learned potential proposed the structures, r²SCAN+rVV10 converged them, and any other method is a single point on those. This sort of step hasn't been checked against measurements. Where 17 of our saddles' energies from the gas were set against experiments, mostly for small molecules on silicon and metals, r²SCAN+rVV10 was off by 0.38 eV on average (70% of their mean size), and too low in 16. On the same structures the error was 0.30 eV (55%) in rev-vdW-DF2, 0.28 eV (51%) in RPBE. RPBE has no dispersion term, so can put a state that dispersion binds, as it does a large adsorbed molecule, far too high. The methods' agreement is therefore also counted without it."], "members": [{"member": "Al", "note": "Its own record lists a doubt. Its saddle is very loose, or another motion's. The program warned of one of its states in rev-vdW-DF2 and RPBE.", "r²SCAN+rVV10": 1.33, "rev-vdW-DF2": 1.26, "RPBE": 1.34}, {"member": "In", "note": "Its own record lists a doubt. The program warned of one of its states in rev-vdW-DF2 and RPBE.", "r²SCAN+rVV10": 0.13, "rev-vdW-DF2": 0.09, "RPBE": 0.03}], "agreement": {"margin": 0.03, "all methods but RPBE": {"on_each_member's_sign": {"agree": 2, "disagree": 0}, "on_each_pair's_order": {"agree": 1, "disagree": 0}}, "all methods": {"on_each_member's_sign": {"agree": 1, "disagree": 0, "too_close_to_tell": 1}, "on_each_pair's_order": {"agree": 1, "disagree": 0}}, "rev-vdW-DF2 against r²SCAN+rVV10": {"on_each_member's_sign": {"agree": 2, "disagree": 0}, "on_each_pair's_order": {"agree": 1, "disagree": 0}, "mean_difference": -0.055, "mean_absolute_difference_as_percent_of_the_mean_size": 7.5, "mean_absolute_difference_in_changes_between_members_as_percent_of_their_mean_size": 2.5}, "RPBE against r²SCAN+rVV10": {"on_each_member's_sign": {"agree": 1, "disagree": 0, "too_close_to_tell": 1}, "on_each_pair's_order": {"agree": 1, "disagree": 0}, "mean_difference": -0.045, "mean_absolute_difference_as_percent_of_the_mean_size": 7.5, "mean_absolute_difference_in_changes_between_members_as_percent_of_their_mean_size": 9.2}}}, {"quantity": "the reaction energy, in eV", "methods_and_checks": ["Plane-wave PAW DFT on slabs in the DFT code, with no zero-point terms. A learned potential proposed the structures, r²SCAN+rVV10 converged them, and any other method is a single point on those. This sort of step hasn't been checked against measurements. Where 17 of our saddles' energies from the gas were set against experiments, mostly for small molecules on silicon and metals, r²SCAN+rVV10 was off by 0.38 eV on average (70% of their mean size), and too low in 16. On the same structures the error was 0.30 eV (55%) in rev-vdW-DF2, 0.28 eV (51%) in RPBE. RPBE has no dispersion term, so can put a state that dispersion binds, as it does a large adsorbed molecule, far too high. The methods' agreement is therefore also counted without it."], "members": [{"member": "Al", "note": "Its own record lists a doubt. The program warned of one of its states in rev-vdW-DF2 and RPBE.", "r²SCAN+rVV10": 0.88, "rev-vdW-DF2": 0.91, "RPBE": 0.99}, {"member": "In", "note": "Its own record lists a doubt. The program warned of one of its states in rev-vdW-DF2 and RPBE.", "r²SCAN+rVV10": 0.08, "rev-vdW-DF2": 0.0, "RPBE": -0.11}], "agreement": {"margin": 0.03, "all methods but RPBE": {"on_each_member's_sign": {"agree": 1, "disagree": 0, "too_close_to_tell": 1}, "on_each_pair's_order": {"agree": 1, "disagree": 0}}, "all methods": {"on_each_member's_sign": {"agree": 1, "disagree": 1}, "on_each_pair's_order": {"agree": 1, "disagree": 0}}, "rev-vdW-DF2 against r²SCAN+rVV10": {"on_each_member's_sign": {"agree": 1, "disagree": 0, "too_close_to_tell": 1}, "on_each_pair's_order": {"agree": 1, "disagree": 0}, "mean_difference": -0.025, "mean_absolute_difference_as_percent_of_the_mean_size": 11.5, "mean_absolute_difference_in_changes_between_members_as_percent_of_their_mean_size": 13.8}, "RPBE against r²SCAN+rVV10": {"on_each_member's_sign": {"agree": 1, "disagree": 1}, "on_each_pair's_order": {"agree": 1, "disagree": 0}, "mean_difference": -0.04, "mean_absolute_difference_as_percent_of_the_mean_size": 31.2, "mean_absolute_difference_in_changes_between_members_as_percent_of_their_mean_size": 37.5}}}]}